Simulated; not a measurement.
{"formula": "LiCrGe2O6", "space_group": "P2_1/c", "property": "the elastic constants, and the bulk, shear and Young's moduli", "method": {"name": "small strains, starting from the crystal as relaxed in r²SCAN", "program": "our DFT code", "run_in": "r²SCAN", "as_run": ["Our DFT code strained the relaxed crystal, in r²SCAN."], "in_general": "The cell is strained slightly along each independent direction, its atoms are relaxed, and the elastic constants are read from the stresses, in the ground state's own method and magnetic order. The moduli are Hill's means for a dense polycrystal at 0 K. They say how a perfect crystal gives at first, and nothing of when it yields or breaks. Our DFT code, VASP or ABINIT gives the forces and stresses, and our own scripts fit the constants to them. Outside our DFT code they also relax the atoms, and they correct VASP's stress for its cutoff."}, "notes": ["Our DFT code strained the relaxed crystal, in r²SCAN."], "values": {"bulk_modulus_in_GPa": 111, "shear_modulus_in_GPa": 64, "Young's_modulus_in_GPa": 161}, "structure": {"cell": {"a": 9.529, "b": 8.73, "c": 5.344, "beta": 103.01}, "sites": [["Li", "4e", 0.2436, 0.0097, 0.4607], ["Cr", "4e", 0.2486, 0.6593, 0.4595], ["Ge", "4e", 0.0547, 0.1587, 0.8264], ["Ge", "4e", 0.4529, 0.1558, 0.2281], ["O", "4e", 0.1129, 0.1863, 0.1611], ["O", "4e", 0.1329, 0.5052, 0.2431], ["O", "4e", 0.1361, 0.668, 0.7397], ["O", "4e", 0.3573, 0.6667, 0.182], ["O", "4e", 0.382, 0.2072, 0.4943], ["O", "4e", 0.3853, 0.5258, 0.6698]], "relaxed_in": "r²SCAN", "starting_structure": "a measured one from the Crystallography Open Database"}, "notes_on_the_results": {"notes": ["Elastic constants in GPa (atoms relaxed under strains of about 1%, x along a and y in the plane of a and b): C₁₁ = 204, C₁₂ = 85.5, C₁₃ = 69.8, C₂₂ = 182, C₂₃ = 62.8, C₃₃ = 178, C₄₄ = 63.9, C₅₅ = 72.1, C₆₆ = 73.2, C₁₅ = 7.0, C₂₅ = 1.4, C₃₅ = −10.3, C₄₆ = 2.3.", "A polycrystal, by Hill's mean: bulk modulus 111 GPa, shear modulus 64.2 GPa, Young's modulus 161 GPa, Poisson's ratio 0.26."]}, "run_times": {"this_calculation": ["Our DFT code, r²SCAN relaxation in a fixed cell for the elastic constants, 9 runs (40 atoms, 54 k-points, spin-polarised): from 65 s (4 steps) to 4.5 min (5 steps) on 16 vCPUs, summing to 19 min."]}}